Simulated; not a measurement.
{"formula": "Co2OF3", "space_group": "Imma", "property": "relaxed structure and formation energy", "method": {"name": "r²SCAN+U (U = 2.3 eV on Co)", "program": "dft", "known_error": "On oxides and halides with a U in our tests, it missed measured formation enthalpies by 0.03 eV per atom and volumes by 1% on average. Its competing phases and elements may have used any of our builds. Put on one zero, their energies agreed within 0.13 meV per atom in nine of ten, but about one magnetic run in fifty ended in another state."}, "notes": ["A learned potential took the relaxation's first steps, and DFT finished it. No distortion of lower symmetry was looked for, except any that an order of spins or orbitals brings, so the crystal may be unstable against one.", "The hull is built from a list of measured and predicted phases of these elements, in the same method. Most of those were relaxed by a learned potential and then loosely by DFT, which in a few left the potential's cell as it was.", "The energies of the metals with a U, and of O₂, F₂ and Cl₂, each have a shift that is fitted to measured formation enthalpies.", "In our tests on fluorides of Cr and Co, the method favoured the metal's higher valence by about 0.2 eV per metal atom, which bears on the energy above the hull.", "A label such as Co1 counts that element's sites, in the structure's order.", "The formation energy is relative to Co's fitted energy, O₂'s fitted energy and F₂'s fitted energy.", "In our tests on five chlorides and bromides, the gap in r²SCAN with a U was up to 1.5 eV too narrow. We have tested no fluoride, whose gap may be several eV too narrow.", "r²SCAN+U can choose the wrong magnetic order, or give one to a crystal that really has none."], "caution": "Some of these results are doubtful; see the notes after them.", "structure": {"cell": {"a": 6.226, "b": 6.732, "c": 6.33}, "sites": [["Co", "4c", 0.25, 0.25, 0.25], ["Co", "4e", 0, 0.25, 0.7144], ["O", "4e", 0, 0.25, 0.44], ["F", "4e", 0, 0.25, 0.0268], ["F", "8g", 0.25, 0.5563, 0.25]], "relaxed_in": "r²SCAN+U (U = 2.3 eV on Co)", "before_relaxation": {"source": "a calculated one from the Materials Project", "space_group": "Imma", "cell": {"a": 6.297, "b": 6.829, "c": 6.413}, "sites": [["Co", "4c", 0.25, 0.25, 0.25], ["Co", "4e", 0, 0.25, 0.7152], ["O", "4e", 0, 0.25, 0.441], ["F", "4e", 0, 0.25, 0.03], ["F", "8g", 0.25, 0.5564, 0.25]]}}, "values": {"formation_energy_eV_per_atom": -1.967, "energy_above_hull_meV_per_atom": 60, "band_gap_eV": 1.24, "gap_is_direct": false, "least_direct_gap_eV": 1.35, "density_g_per_cm3": 4.78, "volume_Å3_per_atom": 11.06, "magnetic_order": "ferrimagnetic", "kind_of_order_is_decided_in_this_method": false, "net_moment_μB_per_formula_unit": 1.0, "dimensions_of_bonding": 3, "is_polar": false, "nearest_neighbours_Å": {"Co–O": 1.74, "Co–F": 1.98}, "neighbours": {"Co1": "2 O at 1.97 Å and 4 F (2 at 2.06 and 2 at 2.10 Å) [CoO₂F₄ octahedron, angles 80 to 100°]", "Co2": "1 O at 1.74 Å and 5 F (1 at 1.98 and 4 at 2.04 Å) [CoOF₅ octahedron, uneven bonds, angles 79 to 99°]", "O": "3 Co (1 at 1.74 and 2 at 1.97 Å)", "F1": "3 Co (1 at 1.98 and 2 at 2.10 Å)", "F2": "3 Co (2 at 2.04 and 1 at 2.06 Å)"}, "shortest_distances_of_other_pairs_Å": {"Co–Co": 3.11}, "lowest_mixture_of_other_formulas": [{"formula": "CoF2", "space_group": "P4_2/mnm", "share_of_atoms": 0.75, "formation_energy_eV_per_atom": -2.363, "structure_is_from": "the Materials Project"}, {"formula": "Co3O4", "space_group": "Fd-3m", "share_of_atoms": 0.194, "formation_energy_eV_per_atom": -1.309, "structure_is_from": "the Materials Project"}, {"formula": "O2", "share_of_atoms": 0.056}], "energy_above_that_mixture_meV_per_atom": 60}, "notes_on_the_results": {"notes": ["Through its 2 O and 4 F, Co1 shares edges with 2 Co, and corners with 8 Co (Co–O/F–Co 128 to 132°). Through its 1 O and 5 F, Co2 shares edges with 2 Co, and corners with 8 Co (Co–O/F–Co 128 to 132°).", "Another structure of this formula, one from the Materials Project in space group Cmcm, lies 1 meV per atom above the crystal, which counts as a tie, and has nearly the same volume.", "Occupations of the d shells' natural orbitals, out of 1 for each spin, with U = 2.3 eV on Co: Co1, majority 1.00, 0.99 × 3, 0.95 and minority 1.00 × 2, 0.15, 0.07, 0.04; Co2, majority 1.00 × 4, 0.99 and minority 1.00, 0.31, 0.28, 0.25, 0.11.", "The electrons with a U may settle in several states, and this is the lowest that a search found in this cell.", "The band gap runs from the top of the valence bands at the zone-boundary point k = (0, 1, 0) in the majority spin to the bottom of the conduction bands at the zone-boundary point k = (0.5, 0, 0.5) in the other. The least direct gap within one spin lies at a point near k = (0, 0, 0.48). Here k is in the reciprocal axes of the conventional cell."]}, "run_times": {"relaxation_and_ground_state": ["r²SCAN+U single point, 17 runs: from 7 s (12 atoms, 108 k-points, light settings) to 40 s (24 atoms, 48 k-points, spin-polarised, light settings) on 4 vCPUs (AMD EPYC), summing to 5.0 min.", "r²SCAN+U single point, 4 runs (spin-polarised): from 11 s (12 atoms, 360 k-points) to 22 s (24 atoms, 48 k-points, light settings) on 16 vCPUs (AMD EPYC), summing to 63 s.", "r²SCAN+U search for the lowest filling of the orbitals, 2 runs (12 atoms, 3×3×3 k-mesh, spin-polarised, light settings): 12 to 80 s each on 4 vCPUs (AMD EPYC).", "r²SCAN+U relaxation, 2 runs (spin-polarised, 6 steps): 12 s (12 atoms, 192 k-points) and 20 s (24 atoms, 32 k-points) on 16 vCPUs (AMD EPYC).", "r²SCAN+U relaxation (12 atoms, 4×4×4 k-mesh, spin-polarised, 6 steps): 20 s on 4 vCPUs (AMD EPYC).", "r²SCAN+U single point with band energies, 2 runs (12 atoms, 288 k-points, spin-polarised): 10 s (bands at 37 k-points) and 13 s (bands at 96 k-points) on 16 vCPUs (AMD EPYC).", "Together these used 59 vCPU-minutes."]}}